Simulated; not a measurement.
{"formula": "C15H19ClN2OS", "space_group": "P-1", "property": "refractive index and optical absorption", "method": {"name": "r²SCAN+rVV10 by independent particles, moved to HSE06's gap, without excitons, local fields, phonons or spin–orbit coupling", "program": "dft", "known_error": "In our tests on three crystals of molecules or rare-gas atoms the refractive index was 6 to 9% too high, partly because their relaxed cells are denser than the measured ones."}, "notes": ["Local fields, which are strong in a molecule or a molecular ion, would lower the index most along its bonds, and can halve the birefringence, though they hardly changed a carbonate's.", "The onsets rest on HSE06's gap, which is too narrow in such crystals, and leave out excitons, which lower a real edge and so take back much of that error, or reverse it. In our two tests, that gap lay 0.3 and 0.4 eV above the measured edge of absorption.", "The remaining notes are on the crystal's structure and ground state.", "In a crystal of molecules, the gap in r²SCAN+rVV10 was typically 35 to 45% narrower than by G₀W₀ in our tests."], "values": {"refractive_index_at_long_wavelengths": 1.75, "electronic_permittivity": 3.07, "refractive_index_at_589_nm": 1.8, "refractive_index_at_589_nm_by_polarisation": {"at 22° from a": 1.71, "at 18° from b": 1.78, "at 44° from c": 1.89}, "birefringence_at_long_wavelengths": 0.165, "birefringence_at_589_nm": 0.186, "abbe_number": 22, "onset_of_direct_absorption_at_1_per_μm_eV": 3.72, "onset_above_band_gap_eV": 0.13, "onset_of_direct_absorption_at_10_per_μm_eV": 4.02, "direct_absorption_at_589_nm_per_μm": 0, "efficiency_of_an_ideal_solar_cell_0.5_μm_thick_by_direct_absorption_percent": 0.5}, "structure": {"cell": {"a": 4.786, "b": 11.247, "c": 14.868, "alpha": 69.95, "beta": 84.02, "gamma": 80.98}, "sites": [["C", "2i", 0.0119, 0.0498, 0.3551], ["C", "2i", 0.0533, 0.6051, 0.0804], ["C", "2i", 0.0688, 0.1277, 0.1823], ["C", "2i", 0.1225, 0.9514, 0.8227], ["C", "2i", 0.1307, 0.1294, 0.2715], ["C", "2i", 0.1739, 0.0298, 0.6517], ["C", "2i", 0.1713, 0.3945, 0.7088], ["C", "2i", 0.2063, 0.2118, 0.0945], ["C", "2i", 0.2464, 0.03, 0.7396], ["C", "2i", 0.2684, 0.6096, 0.5944], ["C", "2i", 0.2949, 0.4671, 0.6099], ["C", "2i", 0.2853, 0.5614, 0.7731], ["C", "2i", 0.3166, 0.4191, 0.7864], ["C", "2i", 0.3486, 0.2277, 0.9274], ["C", "2i", 0.4068, 0.6339, 0.6735], ["H", "2i", 0.0216, 0.5351, 0.0484], ["H", "2i", 0.0564, 0.5741, 0.286], ["H", "2i", 0.0438, 0.6489, 0.5944], ["H", "2i", 0.0649, 0.0495, 0.4242], ["H", "2i", 0.0617, 0.5987, 0.7802], ["H", "2i", 0.1581, 0.681, 0.0286], ["H", "2i", 0.1784, 0.9514, 0.8916], ["H", "2i", 0.1891, 0.5575, 0.1402], ["H", "2i", 0.1904, 0.4496, 0.5544], ["H", "2i", 0.1968, 0.292, 0.7211], ["H", "2i", 0.2789, 0.0657, 0.0383], ["H", "2i", 0.2772, 0.1921, 0.2745], ["H", "2i", 0.3622, 0.6603, 0.5241], ["H", "2i", 0.3974, 0.09, 0.7438], ["H", "2i", 0.3781, 0.736, 0.6632], ["H", "2i", 0.392, 0.5773, 0.8289], ["H", "2i", 0.3643, 0.3958, 0.3314], ["H", "2i", 0.5194, 0.4295, 0.6036], ["H", "2i", 0.459, 0.6166, 0.2195], ["O", "2i", 0.2791, 0.3135, 0.0891], ["N", "2i", 0.2148, 0.3431, 0.8828], ["N", "2i", 0.245, 0.1635, 0.0194], ["S", "2i", 0.3728, 0.8463, 0.1213], ["Cl", "2i", 0.3223, 0.1321, 0.5478]], "relaxed_in": "r²SCAN+rVV10", "starting_structure": "a measured one from the Crystallography Open Database"}, "ground_state": {"method": "r²SCAN+rVV10", "program": "dft", "energy_above_hull_meV_per_atom": 174, "magnetic_order": "none"}, "notes_on_the_results": {"notes": ["Every transition is moved up by 0.84 eV, which makes the least direct gap 3.62 eV, as in HSE06. The band gap in HSE06 is 3.59 eV, and without phonons nothing is absorbed between the two.", "The transition across r²SCAN+rVV10's least direct gap, at Γ, is forbidden or nearly so: its Kane energy 2|p|²/m is under 0.01 eV. The first transition at that point whose mean Kane energy is 1 eV or more lies 1.10 eV higher.", "Some polarisation reaches 1 per μm at 3.71 eV, and at 3.93 eV all of them do, a spread of 0.22 eV. The first polarisation lies at 49° from c and the last at 29° from a, 83° apart.", "Up to 11 eV, the mean ε₂, smoothed by 0.1 eV, has peaks of 0.65 at 4.0 eV, 3.9 at 4.9 eV, 2.0 at 6.0 eV and 2.4 at 10.2 eV.", "The remaining notes are on the crystal's structure and ground state.", "Its volume ends 7% smaller than in the measured structure from which it began. The calculation leaves out thermal and zero-point expansion."]}, "run_times": {"this_property": ["HSE06 single point with band energies (78 atoms, 12 k-points, bands at 5 k-points): 68 s on 32 vCPUs (Intel Xeon).", "r²SCAN+rVV10 single point with independent-particle optics (78 atoms, 30 k-points, 291 bands, k·p interpolation between the k-points): 73 s on 16 vCPUs (AMD EPYC).", "r²SCAN+rVV10 single point with independent-particle optics (78 atoms, 30 k-points, 1 k-point for the optics, 108 empty bands): 40 s on 16 vCPUs (AMD EPYC).", "Together these used 66 vCPU-minutes."]}}